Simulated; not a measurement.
{"material": "amorphous SiO₂/largely crystalline HfO₂ with an oxide layer of 75% P and 25% Sr", "family": "dipole layers between amorphous silica and largely crystalline hafnia", "design": {"dopant": "Sr", "codopant": "P", "share": 75}, "added_cations_1e14_per_cm2": {"P": 5.44, "Sr": 1.81}, "method": "Learned potentials made this structure. NEP89 quenched the two films, and PET-MAD relaxed them, and then, with every mass set to 25 u, melted the middle of the stack at 5000 K, held it at 3200 K for 4.5 ps, cooled it to 1400 K in 9 ps and then to 100 K, and relaxed it. r²SCAN at 500 eV (PAW, Γ point, dipole correction) then relaxed it for up to 12 steps, towards 0.12 eV/Å. Atoms tagged 0 stayed where the potentials put them, and those tagged 2 moved as one body. The undoped stacks' and crystalline oxides' values were calculated beforehand in the DFT code, with the same PAW files. A threshold shift is the vacuum step of a blank, which is the same stack with a layer of HfO₂, less this stack's. In trials with P alone, no chain of bonds joined the silica to the hafnia in 3 of 16 cells. The shift of such a cell is that of two separate faces with the oxide between them, and not of a bonded gate stack.", "check_against_measurements": "This method missed its check: for six elements, differences between mean shifts were 0.32 V off, where 0.25 was allowed and predicting no change gives 0.44. That supports a large change's direction, and not its size. The other quantities are unchecked. No measured shift was compared for P. Measured with Sr alone, in other stacks: the most negative of five caps of unknown dose (Kirsch et al., Applied Physics Letters, 2008), whose shifts were 0.25 to 0.6 V in size (Sivasubramani et al., VLSI Symposium 2007).", "limits": "There is no silicon channel, gate metal or fixed charge, and the layer was put at the interface by hand. The potentials have no explicit long-range electrostatics. PET-MAD's energies favour large dipoles more than r²SCAN's do, so it probably exaggerates differences between layers. The slab's free faces can set its gap. The melt's height is fixed by an assumed volume for each oxide, which the added thickness mostly repeats.", "note": "This is one small glass. Its step scatters from glass to glass by 0.6 to 1.2 V, depending on the layer, so only the mean of many is a prediction. A state's shares are as the DFT code divides it among the atoms, and another division would give other shares.", "zero_of_the_shifts": "The blank only adds HfO₂ to HfO₂, which should shift nothing, yet its vacuum step lies 0.26 ± 0.05 V from that of the stack with no layer, for an unknown cause. So the zero of these shifts is unsure by about that much, and those from the blank were mostly more negative than the measured ones.", "threshold_shift_of_all_cells_V": {"mean": -0.526, "standard_error": 0.096, "cells": 126, "mean_from_the_stack_with_no_layer": -0.262}, "r2SCAN": {"vacuum_step_hafnia_less_silica_eV": -0.722, "slab_gap_eV": 4.373, "highest_filled_state_shares": {"Si": 0.0, "O": 0.95, "Hf": 0.05, "P": 0.0, "Sr": 0.0}, "lowest_empty_state_shares": {"Si": 0.0, "O": 0.39, "Hf": 0.61, "P": 0.0, "Sr": 0.0}, "threshold_shift_V": -0.519, "largest_force_left_eV_per_angstrom": 0.864, "dopants": {"P": {"effective_coordination_number": 3.88, "oxygen_bond_angstrom": 1.539, "share_of_its_oxygens_on_Si": 0.09, "share_of_its_oxygens_on_Hf": 0.55}, "Sr": {"effective_coordination_number": 3.86, "oxygen_bond_angstrom": 2.442, "share_of_its_oxygens_on_Si": 0.22, "share_of_its_oxygens_on_Hf": 0.22}}, "Si_O_Si_bridges": 46, "oxygens_on_one_Si": 4, "O_O_bonds": 0}, "structure_from_the_learned_potentials": {"cell_angstrom": [10.5, 10.5, 30.0], "elements": "Si Si O O O O Si Si O Si Si Si O O Si O O O O O Si Si Si O Si Si O O Si Si O Si O O O O O Si Si O O O O O O O O O O O Si O Si O O O Si O O O Si O O O O O O O O Si Si O O O O O Hf Hf Hf O O O Hf O O O O O Hf O Hf O Hf O O O O Hf O O Hf O Hf Hf Hf O O Hf Hf O Hf O O O O O Hf O O O O O Hf Hf Hf O Hf O Hf O O O O O O Hf O O O O O Hf O Hf O O O O O O O O O O P O O O O P P Sr P O P Sr P O O", "tags": "1110111010001000001010101001111100010000111001100100101001011110011001011121111112121222212121211222122211121122221211122121211222111122222211211111111111111111111111111", "positions_angstrom": [[1.682, 0.222, 12.252], [8.136, 0.995, 9.092], [2.071, 5.79, 9.549], [2.651, 1.291, 7.137], [4.881, 1.091, 16.513], [8.16, 9.476, 12.24], [4.431, 7.609, 11.643], [8.625, 1.405, 6.028], [7.689, 6.798, 12.605], [2.862, 2.906, 7.068], [1.826, 6.92, 8.42], [10.411, 3.842, 5.978], [5.079, 6.448, 10.706], [6.499, 3.457, 7.301], [7.624, 4.631, 7.345], [4.256, 3.054, 6.146], [7.015, 5.874, 6.521], [8.949, 10.359, 5.605], [5.701, 8.404, 12.259], [7.37, 8.236, 5.479], [9.054, 0.279, 11.85], [3.783, 0.12, 7.175], [2.646, 4.311, 9.863], [3.461, 9.398, 6.144], [7.265, 8.174, 11.805], [7.291, 8.768, 8.686], [8.755, 1.414, 7.671], [8.056, 4.206, 13.269], [8.961, 3.241, 12.395], [7.678, 3.797, 10.015], [8.511, 1.684, 12.491], [5.194, 4.99, 11.395], [2.096, 7.242, 5.274], [6.136, 8.044, 7.796], [7.091, 1.838, 5.542], [2.275, 4.501, 12.98], [9.135, 4.276, 6.891], [0.604, 6.722, 5.762], [6.324, 7.329, 6.332], [3.176, 3.6, 8.526], [2.003, 1.823, 12.6], [0.02, 0.085, 12.531], [7.356, 2.291, 9.589], [7.843, 4.937, 8.909], [9.776, 2.42, 5.396], [7.439, 8.076, 10.167], [1.584, 8.387, 9.104], [1.421, 3.504, 6.561], [3.222, 7.095, 7.597], [9.035, 3.771, 10.88], [3.409, 7.758, 6.119], [8.639, 8.682, 7.726], [7.104, 5.513, 13.489], [4.869, 7.239, 5.61], [3.588, 8.59, 10.763], [10.0, 7.893, 5.497], [8.78, 8.806, 6.078], [1.95, 0.052, 10.634], [7.026, 10.352, 8.933], [6.419, 4.132, 10.903], [1.467, 3.29, 12.227], [5.571, 5.21, 12.963], [1.444, 3.528, 10.637], [5.224, 0.85, 6.95], [3.758, 9.966, 8.636], [10.496, 3.341, 12.947], [3.852, 4.228, 10.942], [0.204, 5.249, 5.141], [0.657, 6.54, 7.379], [2.69, 9.416, 9.743], [5.748, 2.313, 6.429], [9.184, 0.492, 10.237], [4.997, 5.594, 17.113], [3.261, 3.996, 19.939], [8.004, 2.507, 24.854], [10.194, 6.194, 17.569], [3.538, 4.604, 16.414], [5.171, 4.457, 20.622], [5.48, 7.742, 20.661], [6.881, 2.642, 16.927], [1.094, 6.658, 13.631], [2.755, 6.011, 24.847], [10.309, 7.807, 20.682], [10.446, 2.51, 24.796], [6.384, 0.707, 19.247], [8.007, 6.005, 24.849], [2.748, 9.51, 24.851], [10.4, 7.762, 22.84], [9.151, 7.758, 24.426], [10.291, 0.118, 16.461], [6.564, 9.506, 23.326], [0.989, 2.802, 21.092], [9.152, 0.756, 24.428], [1.157, 5.918, 21.186], [7.677, 4.253, 23.037], [7.74, 6.525, 17.495], [9.207, 6.138, 20.538], [3.898, 0.758, 24.426], [5.15, 0.757, 22.842], [7.679, 0.754, 23.04], [1.961, 2.546, 19.444], [5.151, 7.756, 22.839], [3.898, 7.759, 24.423], [3.901, 4.259, 24.428], [7.77, 9.586, 19.468], [6.399, 9.598, 21.234], [4.094, 9.236, 20.273], [1.315, 6.011, 23.32], [6.776, 4.899, 16.887], [6.361, 5.962, 21.243], [6.564, 6.005, 23.325], [7.678, 7.758, 23.038], [5.15, 4.257, 22.843], [10.402, 0.758, 22.841], [8.964, 9.198, 20.908], [10.447, 6.01, 24.793], [2.321, 5.916, 19.504], [5.916, 2.524, 20.988], [3.117, 1.088, 20.125], [2.428, 7.762, 23.032], [2.43, 0.761, 23.035], [1.295, 9.328, 21.236], [6.564, 2.504, 23.326], [7.383, 2.478, 19.065], [1.312, 9.511, 23.321], [8.652, 2.989, 20.409], [5.021, 0.6, 20.749], [10.442, 9.511, 24.796], [1.315, 2.51, 23.323], [2.753, 2.51, 24.852], [4.133, 6.346, 20.11], [2.542, 1.377, 15.484], [6.28, 4.166, 18.962], [2.374, 5.533, 17.609], [5.189, 9.506, 24.794], [9.152, 4.255, 24.424], [5.195, 2.506, 24.8], [5.197, 6.01, 24.799], [8.0, 9.507, 24.859], [2.429, 4.26, 23.037], [1.506, 7.747, 19.226], [9.966, 4.368, 20.859], [10.401, 4.256, 22.838], [2.258, 9.601, 19.561], [5.094, 3.405, 15.532], [9.282, 7.894, 15.993], [3.129, 5.775, 14.85], [2.914, 0.091, 17.651], [0.426, 4.148, 16.336], [0.52, 4.365, 18.946], [8.748, 0.774, 18.366], [6.522, 8.156, 19.092], [7.084, 5.627, 15.073], [3.186, 2.652, 17.512], [10.232, 4.614, 17.575], [6.618, 1.464, 14.688], [0.467, 1.986, 17.975], [8.813, 4.062, 17.742], [9.207, 8.262, 18.509], [2.405, 5.977, 13.527], [3.31, 1.257, 16.761], [0.285, 2.089, 15.146], [9.033, 7.292, 17.323], [0.432, 10.272, 18.929], [10.238, 0.628, 17.89], [0.706, 8.76, 14.778], [5.915, 2.113, 15.787], [2.299, 9.71, 13.262], [3.386, 6.783, 12.619]]}, "structure_after_r2SCAN": {"cell_angstrom": [10.5, 10.5, 30.0], "elements": "Si Si O O O O Si Si O Si Si Si O O Si O O O O O Si Si Si O Si Si O O Si Si O Si O O O O O Si Si O O O O O O O O O O O Si O Si O O O Si O O O Si O O O O O O O O Si Si O O O O O Hf Hf Hf O O O Hf O O O O O Hf O Hf O Hf O O O O Hf O O Hf O Hf Hf Hf O O Hf Hf O Hf O O O O O Hf O O O O O Hf Hf Hf O Hf O Hf O O O O O O Hf O O O O O Hf O Hf O O O O O O O O O O P O O O O P P Sr P O P Sr P O O", "tags": "1110111010001000001010101001111100010000111001100100101001011110011001011121111112121222212121211222122211121122221211122121211222111122222211211111111111111111111111111", "positions_angstrom": [[1.711, 0.28, 12.273], [8.124, 1.017, 9.098], [2.089, 5.79, 9.538], [2.651, 1.291, 7.137], [4.632, 2.515, 16.851], [8.139, 9.623, 12.22], [4.499, 7.646, 11.616], [8.625, 1.405, 6.028], [7.779, 6.928, 12.582], [2.862, 2.906, 7.068], [1.826, 6.92, 8.42], [10.411, 3.842, 5.978], [5.2, 6.476, 10.74], [6.499, 3.457, 7.301], [7.624, 4.631, 7.345], [4.256, 3.054, 6.146], [7.015, 5.874, 6.521], [8.949, 10.359, 5.605], [5.732, 8.483, 12.241], [7.37, 8.236, 5.479], [9.078, 0.404, 11.861], [3.783, 0.12, 7.175], [2.694, 4.327, 9.888], [3.461, 9.398, 6.144], [7.307, 8.283, 11.796], [7.291, 8.768, 8.686], [8.755, 1.414, 7.671], [8.253, 4.422, 13.391], [9.013, 3.349, 12.463], [7.702, 3.825, 10.053], [8.508, 1.805, 12.502], [5.27, 5.033, 11.468], [2.096, 7.242, 5.274], [6.136, 8.044, 7.796], [7.091, 1.838, 5.542], [2.312, 4.59, 13.061], [9.135, 4.276, 6.891], [0.604, 6.722, 5.762], [6.324, 7.329, 6.332], [3.176, 3.6, 8.526], [2.128, 1.856, 12.586], [0.058, 0.172, 12.437], [7.374, 2.336, 9.578], [7.843, 4.937, 8.909], [9.776, 2.42, 5.396], [7.476, 8.114, 10.165], [1.584, 8.39, 9.099], [1.421, 3.504, 6.561], [3.222, 7.095, 7.597], [9.048, 3.859, 10.936], [3.409, 7.758, 6.119], [8.639, 8.682, 7.726], [7.219, 5.702, 13.556], [4.869, 7.239, 5.61], [3.615, 8.551, 10.708], [10.0, 7.893, 5.497], [8.78, 8.806, 6.078], [2.001, 0.063, 10.653], [7.026, 10.352, 8.933], [6.454, 4.124, 10.966], [1.544, 3.312, 12.308], [5.711, 5.296, 13.021], [1.509, 3.575, 10.717], [5.224, 0.85, 6.95], [3.758, 9.966, 8.636], [10.558, 3.401, 12.995], [3.906, 4.32, 10.969], [0.204, 5.249, 5.141], [0.657, 6.54, 7.379], [2.691, 9.418, 9.749], [5.748, 2.313, 6.429], [9.188, 0.576, 10.234], [4.849, 7.171, 16.875], [2.996, 5.661, 20.157], [7.765, 4.178, 25.171], [9.788, 8.015, 17.856], [3.366, 6.009, 16.7], [4.9, 6.143, 20.883], [5.23, 9.387, 20.964], [6.644, 4.089, 17.296], [0.93, 6.757, 13.104], [2.515, 7.683, 25.165], [10.154, 9.403, 21.079], [10.207, 4.181, 25.114], [6.06, 2.307, 19.521], [7.767, 7.677, 25.166], [2.509, 11.182, 25.168], [10.161, 9.434, 23.157], [8.912, 9.43, 24.744], [9.811, 2.054, 16.852], [6.325, 11.178, 23.644], [0.754, 4.485, 21.394], [8.913, 2.427, 24.746], [0.976, 7.58, 21.481], [7.438, 5.924, 23.354], [7.409, 8.23, 17.085], [8.978, 7.811, 20.853], [3.659, 2.429, 24.744], [4.911, 2.428, 23.159], [7.44, 2.426, 23.358], [1.737, 4.157, 19.787], [4.912, 9.427, 23.157], [3.659, 9.431, 24.741], [3.661, 5.93, 24.745], [7.466, 11.166, 19.557], [6.169, 11.224, 21.529], [3.836, 10.864, 20.562], [1.076, 7.683, 23.638], [6.608, 6.366, 17.016], [6.089, 7.606, 21.545], [6.325, 7.677, 23.643], [7.439, 9.429, 23.356], [4.911, 5.928, 23.161], [10.162, 2.429, 23.158], [8.737, 10.714, 20.89], [10.208, 7.682, 25.111], [2.062, 7.562, 19.706], [5.632, 4.189, 21.219], [2.864, 2.706, 20.457], [2.189, 9.433, 23.35], [2.19, 2.432, 23.352], [1.055, 10.995, 21.547], [6.324, 4.175, 23.644], [7.046, 4.117, 19.466], [1.073, 11.182, 23.638], [8.335, 4.756, 20.751], [4.778, 2.198, 21.065], [10.203, 11.182, 25.113], [1.076, 4.181, 23.64], [2.514, 4.182, 25.17], [3.863, 8.003, 20.351], [2.313, 3.005, 15.797], [5.929, 5.834, 19.149], [2.289, 7.206, 17.774], [4.95, 11.178, 25.111], [8.912, 5.926, 24.741], [4.956, 4.178, 25.118], [4.958, 7.682, 25.117], [7.76, 11.178, 25.176], [2.19, 5.931, 23.354], [1.207, 9.397, 19.52], [9.733, 6.042, 21.162], [10.162, 5.927, 23.155], [1.999, 11.242, 19.852], [4.838, 4.76, 15.869], [9.3, 9.361, 15.788], [2.612, 6.322, 14.855], [2.62, 1.669, 17.963], [0.048, 6.003, 16.604], [0.238, 6.196, 19.196], [8.506, 2.579, 18.922], [6.243, 9.673, 19.356], [7.225, 6.1, 15.108], [3.021, 4.186, 17.854], [9.881, 6.438, 17.878], [6.416, 2.865, 15.064], [0.211, 3.789, 18.368], [8.486, 5.84, 18.093], [8.62, 10.225, 18.076], [2.269, 6.134, 13.35], [3.081, 2.792, 17.066], [0.032, 3.835, 15.571], [8.704, 9.045, 17.121], [0.208, 12.009, 19.217], [9.934, 2.444, 18.293], [0.85, 8.597, 14.756], [5.707, 3.518, 16.154], [2.301, 9.745, 13.291], [3.449, 6.792, 12.582]]}, "run_times": ["melt and quench of 2 cells with the learned potential PET-MAD, 64 runs (169 atoms): 3,320 to 8,867 s each on 4 vCPUs (AMD EPYC).", "r²SCAN relaxation, 127 runs (169 atoms): 142 to 1,340 s each on 16 vCPUs (AMD EPYC, Intel Xeon).", "HSE06 single point, 4 runs (169 atoms): 420 to 1,516 s each on 16 vCPUs (AMD EPYC, Intel Xeon)."]}